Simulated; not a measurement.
{"formula": "ScS", "space_group": "P6_3/mmc", "property": "orbital make-up of the electronic states", "method": {"name": "r²SCAN, with Löwdin's projections of the states", "program": "our DFT code", "known_error": "In our tests on 61 crystals, our DFT code and VASP agreed within 0.05 eV on a centre and 1 point on a share nine times in ten, but another choice of orbitals often changes a share by 10 to 60% of itself, and typically moves a centre by 0.1 eV, or by 0.3 for an early metal's d and 0.7 for a metal's p."}, "notes": ["Our DFT code projects the states on free atoms' orbitals, made orthogonal by Löwdin's method, and our own script averages over energy, so counts and shares are approximate.", "A shell's centre is the mean energy of the middle 80% of its filled states, over all its element's atoms, and its marks are the means around their 10% and 90% points. Its count includes its share of the bonds, so a formally empty shell has one too.", "Energies are from the Fermi level, and states are counted down to −17 eV. A shell may have gaps between its marks, so its centre is a mean and needn't be a level. Weight in a distant band can pull a mark far out, and the centre too.", "Densities of states are of both spins, and are converged to about 5%, except beside narrow peaks and in dips. Those at the Fermi level are averaged over about 0.1 eV, so beside a steep edge they take in its tail.", "The rest of the states lies in shells that aren't named, such as most elements' outer s, or in no orbital, as between the atoms. Most metals' empty p shells aren't projected on, so their neighbours' counts and shares take in part of that weight.", "The d shell of Sc is wide enough to take in part of the neighbours' states, so its weight in the filled states and at the Fermi level can be too high."], "caution": "The crystal's structure or ground state is in some doubt; see the notes after the results.", "structure": {"cell": {"a": 3.623, "c": 6.347}, "sites": [["Sc", "2a", 0, 0, 0], ["S", "2c", "1/3", "2/3", 0.25]], "relaxed_in": "r²SCAN", "starting_structure": "a calculated one from the Alexandria database"}, "values": {"filled_shells": {"Sc 3d": {"electrons_per_atom": 2.0, "centre_eV": -3.34, "lower_mark_eV": null, "upper_mark_eV": -0.2}, "S 3p": {"electrons_per_atom": 4.8, "centre_eV": -5.43, "lower_mark_eV": -6.8, "upper_mark_eV": -4.3}}, "states_at_the_fermi_level_per_eV_per_atom": 0.54, "mean_states_per_eV_per_atom_in_ranges_from_the_fermi_level": {"−1.5 to 0 eV": 0.33, "−0.3 to 0 eV": 0.47, "0 to 0.3 eV": 0.64, "0 to 1.5 eV": 0.86}, "shares_at_the_fermi_level_percent": {"Sc 3d": 86, "S 3p": 3, "the rest": 10}, "states_at_the_fermi_level_per_eV_per_atom_of_its_element": {"Sc 3d": 0.92, "S 3p": 0.037}}, "ground_state": {"method": "r²SCAN", "program": "our DFT code", "energy_above_hull_meV_per_atom": 60, "magnetic_order": "none"}, "notes_on_the_results": {"notes": ["Part of Sc 3d lies far down, among the s bands, which pull its lower mark down to −9.7 eV, so that isn't given as a value.", "Within 1.5 eV of the Fermi level the density of states, per eV and atom and averaged over about 0.1 eV, is highest (1.02) at +0.85 eV. Within 1.5 eV of the Fermi level it is lowest (0.042) at the lower end of that range.", "The remaining notes are on the crystal's structure and ground state.", "The crystal lies 60 meV per atom above another structure of this formula, one built by analogy with a form of ScTe, in space group P6_3/mmc too but with its atoms arranged differently.", "Another structure of this formula, one from the Materials Project in space group Fm-3m, lies 45 meV per atom below the crystal."]}, "run_times": {"this_property": ["Our DFT code, r²SCAN single point with density of states (4 atoms, 726 k-points, 4,851-point k-mesh for the density of states): 11 s on 4 vCPUs (AMD EPYC)."]}}